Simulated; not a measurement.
{"formula": "C6H18B10O2", "space_group": "P-1", "property": "Bader charges", "method": {"name": "r²SCAN+rVV10, with Bader's analysis of the density", "program": "our DFT code", "known_error": "In our tests on over 100 crystals, our DFT code's and VASP's mean charges of an element differed by 0.01 e in the median, and by about 0.3 e at most, in perchlorates, where our DFT code's match a calculation with all the electrons."}, "notes": ["Sites are numbered by element in the order of the structure's list, and are given only where an element's atoms differ by 0.05 e or more.", "A Bader charge is not an oxidation state: in a salt it's usually smaller, and in an alloy it also counts how the atoms share the space.", "Our own script averages the atoms' charges, and gives any maximum of the density on a bond between two like atoms of a non-metal or metalloid to those atoms.", "The remaining notes are on the crystal's structure and ground state.", "In a crystal of molecules, the gap in r²SCAN+rVV10 was typically 35 to 45% narrower than by G₀W₀ in our tests."], "values": {"mean_charges_e": {"C": -0.18, "H": -0.27, "B": 0.85, "O": -1.32}, "charges_of_unlike_sites_e": {"C1": 0.01, "C2": -1.33, "C3": -0.03, "C4": -1.35, "C5": 1.65, "C6": 0.0, "H1": 0.04, "H2": 0.05, "H3": -0.59, "H4": -0.6, "H5": -0.59, "H6": 0.08, "H7": 0.05, "H8": -0.6, "H9": 0.05, "H10": -0.61, "H11": -0.6, "H12": -0.58, "H13": 0.07, "H14": 0.08, "H15": 0.09, "H16": -0.59, "H17": -0.59, "H18": 0.05, "B1": 0.92, "B2": 0.9, "B3": 0.63, "B4": 1.07, "B5": 0.64, "B6": 1.08, "B7": 0.67, "B8": 0.72, "B9": 0.93, "B10": 0.92, "O1": -1.25, "O2": -1.39}, "mean_basin_volumes_Å3": {"C": 9.0, "H": 8.7, "B": 5.8, "O": 16.8}}, "structure": {"cell": {"a": 7.04, "b": 7.424, "c": 11.699, "alpha": 84.46, "beta": 87.66, "gamma": 89.17}, "sites": [["C", "2i", 0.0276, 0.1887, 0.3685], ["C", "2i", 0.096, 0.6667, 0.6916], ["C", "2i", 0.2643, 0.9916, 0.0889], ["C", "2i", 0.3288, 0.6726, 0.6615], ["C", "2i", 0.376, 0.8793, 0.1761], ["C", "2i", 0.4049, 0.8208, 0.5751], ["H", "2i", 0.0455, 0.2138, 0.4577], ["H", "2i", 0.0328, 0.9452, 0.634], ["H", "2i", 0.0841, 0.3554, 0.1209], ["H", "2i", 0.0675, 0.2472, 0.909], ["H", "2i", 0.1331, 0.5837, 0.31], ["H", "2i", 0.167, 0.1876, 0.3245], ["H", "2i", 0.134, 0.0408, 0.1289], ["H", "2i", 0.1694, 0.5255, 0.5108], ["H", "2i", 0.2327, 0.9155, 0.017], ["H", "2i", 0.2216, 0.1682, 0.6699], ["H", "2i", 0.2448, 0.8868, 0.8072], ["H", "2i", 0.3064, 0.5503, 0.9869], ["H", "2i", 0.3139, 0.8441, 0.5018], ["H", "2i", 0.3495, 0.1083, 0.055], ["H", "2i", 0.4226, 0.9455, 0.6151], ["H", "2i", 0.3997, 0.3362, 0.2089], ["H", "2i", 0.4486, 0.5627, 0.3988], ["H", "2i", 0.4562, 0.2218, 0.458], ["B", "2i", 0.0213, 0.449, 0.7181], ["B", "2i", 0.051, 0.5859, 0.8316], ["B", "2i", 0.1375, 0.3606, 0.8428], ["B", "2i", 0.1978, 0.5081, 0.6099], ["B", "2i", 0.228, 0.313, 0.7044], ["B", "2i", 0.2436, 0.7311, 0.793], ["B", "2i", 0.2762, 0.5372, 0.8891], ["B", "2i", 0.3872, 0.3663, 0.811], ["B", "2i", 0.4227, 0.4594, 0.6662], ["B", "2i", 0.451, 0.5982, 0.7791], ["O", "2i", 0.3707, 0.8981, 0.2781], ["O", "2i", 0.4872, 0.7577, 0.1275]], "relaxed_in": "r²SCAN+rVV10", "starting_structure": "a measured one from the Crystallography Open Database"}, "ground_state": {"method": "r²SCAN+rVV10", "program": "our DFT code", "energy_above_hull_meV_per_atom": 174, "magnetic_order": "none"}, "notes_on_the_results": {"notes": ["The remaining notes are on the crystal's structure and ground state.", "Its volume ends 9% smaller than in the measured structure from which it began. The calculation leaves out thermal and zero-point expansion."]}, "run_times": {"this_property": ["Our DFT code, r²SCAN+rVV10 single point with Bader charges (72 atoms, 72 k-points): 99 s on 16 vCPUs (Intel Xeon)."]}}